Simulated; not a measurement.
{"formula": "Mo3Fe", "space_group": "Cmmm", "property": "optical response and colour of a metal", "method": {"name": "r²SCAN", "program": "dft", "known_error": "In our tests on 21 metals, its reflectance near 633 nm missed the measured one by 4 percentage points in the median, but by 19 to 28 in copper, TiN and AuAl₂, and in an earlier test by 38 in VN."}, "notes": ["The spectrum is that of independent particles, without local fields or spin–orbit coupling. The free electrons' damping isn't calculated, but taken as 0.1 eV. The transitions between bands are smeared by 0.1 eV, and their lifetimes, which would smooth peaks and dips, are left out.", "A reflectance is a flat surface's at normal incidence, and the colour is that of its mirror reflection in daylight. They and ε are means over polarisations. The film is free-standing and has that mean ε, and the sunlight is AM1.5G. The sphere is far smaller than the wavelength, and a value for a range is a mean over photon energy. The dip is the lowest clear local minimum from 390 to 750 nm, and its place is only rough.", "These are the figures of the magnetic order that is given, and can change much with that order. The plasma energy and colour can be far off if the moments are false.", "The lowest plasmon is taken as the first energy at which ε₁ rises through zero with an ε₂ under 2, or under 5 if that zero is sharp. The strongest peak of energy loss can lie far higher. Over 8 eV ε₁ often grazes zero, so the plasmon can be many eV wide, and another zero could have counted. Its energy hasn't been tested against measurement.", "The remaining notes are on the crystal's structure and ground state.", "r²SCAN puts the magnetic metals Cr, Fe and Co too low in energy beside many of their compounds, so one that has been made can seem unstable, most of all where that element is among its competing phases.", "r²SCAN can give a metal moments that are too large, or that the real one lacks, and can choose the wrong order."], "values": {"unscreened_plasma_energy_of_free_electrons_eV": 6.18, "least_unscreened_plasma_energy_over_polarisations_eV": 3.4, "polarisation_of_plasmon_and_onset": "along b", "lowest_plasmon_eV": 11.18, "interband_onset_eV": null, "reflectance_percent": {"450 nm": 57, "550 nm": 60, "633 nm": 63, "650 nm": 63}, "permittivity_at_633_nm": {"ε1": -3.8, "ε2": 32}, "dip_in_reflectance": {"wavelength_nm": 440, "reflectance_percent": 57}, "interband_ε2": {"0.5 eV": 99, "0.75 eV": 69, "1 eV": 54, "1.25 eV": 41, "1.5 eV": 37, "2 eV": 30, "3 eV": 26, "5 eV": 15}, "plasmonic_quality_−ε1/ε2_at_633_nm": 0.12, "colour_CIELAB": {"L*": 82, "a*": 2, "b*": 3, "C*": 3}, "sunlight_absorbed_by_an_opaque_piece_percent": 33, "daylight_through_a_10_nm_film_percent": 15, "width_of_hyperbolic_range_eV": 0.0, "absorption_of_a_small_sphere_in_water_um2_per_um3": {"400 to 700 nm": 9.6, "700 to 1350 nm": 3.5}, "mean_interband_ε2_from_800_to_2500_nm": 56}, "structure": {"cell": {"a": 3.147, "b": 4.322, "c": 8.681}, "sites": [["Mo", "2a", 0, 0, 0], ["Mo", "4l", 0, 0.5, 0.2594], ["Fe", "2d", 0, 0, 0.5]], "relaxed_in": "r²SCAN", "starting_structure": "a calculated one from the Alexandria database"}, "ground_state": {"method": "r²SCAN", "program": "dft", "energy_above_hull_meV_per_atom": 83, "magnetic_order": "antiferromagnetic"}, "notes_on_the_results": {"notes": ["The free electrons' plasma energy is 6.18 eV (7.0 along a, 7.3 along b and 3.4 along c). The plasmon is given for light polarised along b, where the crystal conducts best. That polarisation's ε₁ first rises through zero at 2.60 eV, but with an ε₂ of 25 that is too damped to count as a plasmon. The lowest zero that is sharp, or has little loss, is the plasmon at 11.18 eV.", "For light polarised along b, the ε₂ of the transitions between bands is already over 1 at 0.3 eV, the lowest energy that is looked at, so no onset is given. A clear window, in which it stays under 1 just above the plasmon, is looked for only where the plasmon lies under 5 eV.", "At 633 nm, depending on the polarisation, it reflects 63% along a, 61% along b and 66% along c, a contrast of 5 points.", "The absorption of a small sphere of it in water has no strong, clear peak between 0.5 and 5 eV, but rises to 31 μm² per μm³ by 5 eV. The sphere's plasmon needs ε₁ near −3.5 and a small ε₂.", "From 2.60 eV to 3.09 eV, ε₁ is negative for one polarisation and positive for another, and that is the widest of several such stretches. But to count as hyperbolic it has to be larger in size than ε₂ in both, and no such range is 0.05 eV wide. Within that stretch it comes nearest at 3.02 eV, where ε is −0.92 + 29i along a, 0.77 + 26i along b and −0.65 + 24i along c."]}, "run_times": {"this_property": ["r²SCAN single point with independent-particle optics (8 atoms, 972 k-points, 139 bands, k·p interpolation between the k-points, spin-polarised): 1.9 min on 16 vCPUs (AMD EPYC)."]}}